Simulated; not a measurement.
{"formula": "Cs3Y3PuO8", "space_group": "R-3m", "property": "band gap", "method": {"name": "HSE06, without phonons or spin–orbit coupling", "program": "dft", "known_error": "We have no test on such magnets, and in our tests on four magnetic dioxides of actinides HSE06 missed the measured gap by 0.3 eV on average."}, "notes": ["The least direct gap is taken within one spin.", "Spin–orbit coupling, which is left out, splits a partly filled f shell, and may change this gap markedly.", "Coordinates of k are in the reciprocal axes of the conventional cell.", "The remaining notes are on the crystal's structure and ground state.", "A partly filled 5f shell has several states in r²SCAN, and a calculation can end in one that is up to 0.1 eV per atom above the lowest, with another gap and another ranking of the magnetic orders.", "r²SCAN puts the filled 5f levels of plutonium too high and the empty ones too low, so the real gap may be much wider than r²SCAN's, as it was by 1.5 to 2 eV in our tests of three dioxides.", "r²SCAN can choose the wrong magnetic order, or give one to a crystal that really has none."], "caution": "The crystal's structure or ground state is in some doubt; see the notes after the results.", "values": {"band_gap_eV": 3.19, "gap_type": "indirect, but nearly direct", "valence_top_at": "Γ", "conduction_bottom_at": "zone-boundary point k = (0, 0, 1.5)", "least_direct_gap_eV": 3.2, "least_direct_gap_at": "Γ", "band_gap_with_spin_orbit_eV": null}, "structure": {"cell": {"a": 7.014, "c": 20.826}, "sites": [["Cs", "9d", 0.5, 0, 0.5], ["Y", "9e", 0.5, 0, 0], ["Pu", "3a", 0, 0, 0], ["O", "6c", 0, 0, 0.2804], ["O", "18h", 0.1623, 0.8377, 0.0522]], "relaxed_in": "r²SCAN", "starting_structure": "a calculated one from the Alexandria database"}, "ground_state": {"method": "r²SCAN", "program": "dft", "energy_above_hull_meV_per_atom": 13, "band_gap_eV": 1.2, "band_gap_with_spin_orbit_eV": 0.88, "magnetic_order": "ferromagnetic", "kind_of_order_is_decided_in_this_method": false}, "notes_on_the_results": {"notes": ["Both edges belong to the majority spin.", "HSE06 with spin–orbit coupling isn't set up here for magnets. The change that the coupling makes in r²SCAN would leave a gap of 2.87 eV, but what it does to this partly filled shell there needn't hold in HSE06.", "The remaining notes are on the crystal's structure and ground state.", "The ground state's moments on plutonium are the spins alone, without the orbital moments that spin–orbit coupling brings. The real moments on plutonium, and their order, may be quite different, or they may vanish.", "The magnetic order is undecided, since the lowest states are too close to rank with confidence.", "The gap depends on the order: in r²SCAN and on the same k-points, another state, with opposed spins and no net moment, has a gap that is 0.09 eV wider.", "A run with spin–orbit coupling can settle in several states, so it was started both afresh and from the saved density of a run without the coupling. The start from the density gives the values with the coupling, since it ended 49 meV per Pu atom below the fresh start, which had a gap of 1.31 eV. These starts can't rule out a still lower state. Each run that read the density was on the DFT code, and its time includes a repeat of the run that saved it."]}, "run_times": {"this_property": ["HSE06 single point with band energies, 2 runs (15 atoms, 3×3×3 k-mesh, bands at 5 k-points, spin-polarised): 2.9 to 3.0 min each on 16 vCPUs (AMD EPYC).", "PBEsol+U single point, 2 runs (15 atoms, 8 k-points, spin-polarised): 15 to 23 s each on 4 vCPUs (Intel Xeon).", "PBEsol+U search for the lowest filling of the orbitals (15 atoms, 8 k-points, spin-polarised, light settings): 44 s on 4 vCPUs (Intel Xeon).", "Together these used 1.7 vCPU-hours."]}}